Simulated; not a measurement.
{"formula": "Ba2ScGaS5", "space_group": "Cmc2_1", "property": "Raman spectrum", "method": {"name": "harmonic modes at Γ, from force constants by displacements in r²SCAN+rVV10, and Born charges and Raman tensors by perturbation theory in r²SCAN, with Placzek's formula for a powder's areas at 532 nm and 300 K, off resonance", "program": "The DFT code, with our own scripts for the modes, their symmetries and their areas", "known_error": "In our tests on 40 insulators, half of 110 measured Raman lines were met within 1.4%, and nine in ten within 7%; the line of largest area was the one that is measured strongest in 8 of 10 crystals (whose spectra we took from memory), and no efficiency was set against a measured one."}, "notes": ["Strongest means of largest area. Widths aren't calculated, and a narrow line may stand taller.", "Only a few kinds of bond are examined in naming a mode's motion, so it may also stretch others.", "Polar modes are given at their transverse frequencies, with only the Raman area that is scattered within about 15 cm⁻¹ of those. Their longitudinal and oblique waves scatter at other frequencies, and are left out of the lines, the total and the shares.", "Stability away from Γ wasn't calculated.", "The remaining notes are on the crystal's structure and ground state.", "The gap in r²SCAN+rVV10 is typically 20 to 30% too narrow, by our tests."], "caution": "Some of these results are doubtful; see the notes after them.", "structure": {"cell": {"a": 3.939, "b": 17.882, "c": 12.702}, "sites": [["Ba", "4a", 0, 0.1199, 0], ["Ba", "4a", 0, 0.1321, 0.3676], ["Sc", "4a", 0, 0.2083, 0.662], ["Ga", "4a", 0, 0.4392, 0.2514], ["S", "4a", 0, 0.0513, 0.6503], ["S", "4a", 0, 0.2945, 0.0319], ["S", "4a", 0, 0.3141, 0.304], ["S", "4a", 0, 0.3449, 0.6809], ["S", "4a", 0, 0.5002, 0.4036]], "relaxed_in": "r²SCAN+rVV10", "starting_structure": "a calculated one from the Alexandria database"}, "values": {"lines_allowed_by_symmetry": 51, "strongest_line_cm-1": 378, "strongest_line_percent_of_area": 10, "strongest_line_efficiency_1e-9_per_cm_per_sr": 150, "total_efficiency_1e-9_per_cm_per_sr": 1500, "lines": [{"frequency_cm-1": 46, "symmetry": "A1", "area_percent_of_strongest": null, "kinetic_energy_and_motion": "Ba 49%, S 32%"}, {"frequency_cm-1": 56, "symmetry": "A1", "area_percent_of_strongest": 19, "kinetic_energy_and_motion": "Ba 53%, S 22%, Ga 20%"}, {"frequency_cm-1": 57, "symmetry": "B2", "area_percent_of_strongest": 4, "kinetic_energy_and_motion": "Ba 80%"}, {"frequency_cm-1": 66, "symmetry": "A2", "area_percent_of_strongest": 7, "kinetic_energy_and_motion": "Ba 74%"}, {"frequency_cm-1": 73, "symmetry": "A2", "area_percent_of_strongest": "<1", "kinetic_energy_and_motion": "Ga 32%, S 29%, Ba 25%"}, {"frequency_cm-1": 76, "symmetry": "A2", "area_percent_of_strongest": 6, "kinetic_energy_and_motion": "Ba 81%"}, {"frequency_cm-1": 76, "symmetry": "B2", "area_percent_of_strongest": 14, "kinetic_energy_and_motion": "S 45%, Ga 41%"}, {"frequency_cm-1": 84, "symmetry": "B1", "area_percent_of_strongest": 25, "kinetic_energy_and_motion": "Ba 48%, Ga 31%, S 17%"}, {"frequency_cm-1": 84, "symmetry": "A1", "area_percent_of_strongest": 36, "kinetic_energy_and_motion": "Ba 57%, Ga 27%"}, {"frequency_cm-1": 88, "symmetry": "B1", "area_percent_of_strongest": 4, "kinetic_energy_and_motion": "Ba 84%"}, {"frequency_cm-1": 89, "symmetry": "A1", "area_percent_of_strongest": 8, "kinetic_energy_and_motion": "Ba 53%, S 28%"}, {"frequency_cm-1": 91, "symmetry": "B2", "area_percent_of_strongest": 5, "kinetic_energy_and_motion": "Ba 85%"}, {"frequency_cm-1": 94, "symmetry": "B2", "area_percent_of_strongest": 14, "kinetic_energy_and_motion": "Ba 47%, Ga 27%, S 23%"}, {"frequency_cm-1": 110, "symmetry": "B2", "area_percent_of_strongest": 3, "kinetic_energy_and_motion": "Ba 65%, S 20%"}, {"frequency_cm-1": 112, "symmetry": "A1", "area_percent_of_strongest": 4, "kinetic_energy_and_motion": "Ba 67%, S 20%"}, {"frequency_cm-1": 115, "symmetry": "B1", "area_percent_of_strongest": 3, "kinetic_energy_and_motion": "Sc 45%, S 31%, Ga 19%"}, {"frequency_cm-1": 117, "symmetry": "A2", "area_percent_of_strongest": 4, "kinetic_energy_and_motion": "Sc 43%, Ga 27%, S 25%"}, {"frequency_cm-1": 134, "symmetry": "B2", "area_percent_of_strongest": 13, "kinetic_energy_and_motion": "S 41%, Sc 32%, Ga 19%"}, {"frequency_cm-1": 137, "symmetry": "A1", "area_percent_of_strongest": 28, "kinetic_energy_and_motion": "S 57%, Ba 21%, Sc 18%"}, {"frequency_cm-1": 151, "symmetry": "A1", "area_percent_of_strongest": 27, "kinetic_energy_and_motion": "S 39%, Ba 25%, Ga 19%"}, {"frequency_cm-1": 162, "symmetry": "B2", "area_percent_of_strongest": 2, "kinetic_energy_and_motion": "S 44%, Ba 30%, Sc 18%"}, {"frequency_cm-1": 175, "symmetry": "A2", "area_percent_of_strongest": 74, "kinetic_energy_and_motion": "S 87%"}, {"frequency_cm-1": 177, "symmetry": "B1", "area_percent_of_strongest": 9, "kinetic_energy_and_motion": "S 79%, Sc 19%"}, {"frequency_cm-1": 185, "symmetry": "B2", "area_percent_of_strongest": 25, "kinetic_energy_and_motion": "S 79%"}, {"frequency_cm-1": 188, "symmetry": "B1", "area_percent_of_strongest": 9, "kinetic_energy_and_motion": "S 95%"}, {"frequency_cm-1": 189, "symmetry": "A1", "area_percent_of_strongest": 2, "kinetic_energy_and_motion": "S 78%"}, {"frequency_cm-1": 190, "symmetry": "A2", "area_percent_of_strongest": 5, "kinetic_energy_and_motion": "S 90%"}, {"frequency_cm-1": 196, "symmetry": "A1", "area_percent_of_strongest": 23, "kinetic_energy_and_motion": "S 85%"}, {"frequency_cm-1": 197, "symmetry": "A2", "area_percent_of_strongest": 22, "kinetic_energy_and_motion": "S 88%"}, {"frequency_cm-1": 197, "symmetry": "B1", "area_percent_of_strongest": 10, "kinetic_energy_and_motion": "S 86%"}, {"frequency_cm-1": 201, "symmetry": "B2", "area_percent_of_strongest": 13, "kinetic_energy_and_motion": "S 88%"}, {"frequency_cm-1": 225, "symmetry": "A1", "area_percent_of_strongest": 48, "kinetic_energy_and_motion": "S 88%"}, {"frequency_cm-1": 228, "symmetry": "B2", "area_percent_of_strongest": 11, "kinetic_energy_and_motion": "S 85%"}, {"frequency_cm-1": 229, "symmetry": "B1", "area_percent_of_strongest": 7, "kinetic_energy_and_motion": "S 78%, Sc 20%"}, {"frequency_cm-1": 231, "symmetry": "A2", "area_percent_of_strongest": 14, "kinetic_energy_and_motion": "S 76%, Sc 22%"}, {"frequency_cm-1": 238, "symmetry": "B2", "area_percent_of_strongest": 11, "kinetic_energy_and_motion": "S 86%"}, {"frequency_cm-1": 252, "symmetry": "A1", "area_percent_of_strongest": 19, "kinetic_energy_and_motion": "S 73%, Sc 25%"}, {"frequency_cm-1": 266, "symmetry": "A1", "area_percent_of_strongest": 35, "kinetic_energy_and_motion": "S 80%, Sc 19%"}, {"frequency_cm-1": 274, "symmetry": "B2", "area_percent_of_strongest": 25, "kinetic_energy_and_motion": "S 74%"}, {"frequency_cm-1": 276, "symmetry": "B1", "area_percent_of_strongest": 28, "kinetic_energy_and_motion": "S 79%, Ga 21%; stretches Ga–S"}, {"frequency_cm-1": 276, "symmetry": "A2", "area_percent_of_strongest": 2, "kinetic_energy_and_motion": "S 80%, Ga 20%; stretches Ga–S"}, {"frequency_cm-1": 283, "symmetry": "A1", "area_percent_of_strongest": 33, "kinetic_energy_and_motion": "S 78%, Sc 17%"}, {"frequency_cm-1": 292, "symmetry": "B2", "area_percent_of_strongest": 19, "kinetic_energy_and_motion": "S 90%"}, {"frequency_cm-1": 303, "symmetry": "A1", "area_percent_of_strongest": 94, "kinetic_energy_and_motion": "S 72%, Sc 16%"}, {"frequency_cm-1": 308, "symmetry": "B2", "area_percent_of_strongest": 10, "kinetic_energy_and_motion": "S 89%; stretches Ga–S"}, {"frequency_cm-1": 320, "symmetry": "A1", "area_percent_of_strongest": 73, "kinetic_energy_and_motion": "S 66%, Sc 25%; stretches Ga–S"}, {"frequency_cm-1": 322, "symmetry": "A1", "area_percent_of_strongest": 18, "kinetic_energy_and_motion": "S 73%, Sc 16%"}, {"frequency_cm-1": 323, "symmetry": "B2", "area_percent_of_strongest": 12, "kinetic_energy_and_motion": "S 63%, Sc 36%"}, {"frequency_cm-1": 341, "symmetry": "B2", "area_percent_of_strongest": 13, "kinetic_energy_and_motion": "S 57%, Sc 32%"}, {"frequency_cm-1": 378, "symmetry": "A1", "area_percent_of_strongest": 100, "kinetic_energy_and_motion": "S 67%, Ga 31%; stretches Ga–S"}, {"frequency_cm-1": 394, "symmetry": "B2", "area_percent_of_strongest": 23, "kinetic_energy_and_motion": "S 65%, Ga 32%; stretches Ga–S"}], "optical_modes_by_where_symmetry_allows_them": {"Raman": "9A2", "Raman and infrared": "17A1 + 8B1 + 17B2"}, "mean_electronic_permittivity": 5.36}, "ground_state": {"method": "r²SCAN+rVV10", "program": "dft", "energy_above_hull_meV_per_atom": 17, "magnetic_order": "none"}, "notes_on_the_results": {"notes": ["Its lines under 50 cm⁻¹ aren't counted among the strongest, in the shares or in the efficiencies. They lie close to the laser's own line, and their areas go nearly as the inverse square of an unsure frequency. As calculated, and in percent of the strongest line above 50 cm⁻¹, the area is 21 at 46 cm⁻¹.", "The line at 303 cm⁻¹ is 94% as strong as the strongest, so a small error could make them change places.", "In the vibration at 378 cm⁻¹, with the largest move of an atom taken as 0.1 Å, the first-order changes of length include −0.03 to +0.15 Å for Ga–S (2.22 to 2.36 Å long, and changing most at 2.22), −0.02 to +0.03 Å for Sc–S (2.45 to 2.81 Å long, and changing most at 2.45) and −0.03 to +0.01 Å for Ba–S (3.09 to 3.61 Å long, and changing most at 3.11).", "For the three strongest lines above 50 cm⁻¹, the sites with at least 15% of the kinetic energy are: S5 (64%) and Ga (31%) in the A1 line at 378 cm⁻¹; S1 (42%) and Sc (16%) in the A1 line at 303 cm⁻¹; S3 (70%) in the A2 line at 175 cm⁻¹. An element's sites are numbered in the structure's order.", "With a least direct gap of only 2.24 eV in r²SCAN+rVV10, the Raman strengths are rough, and in our test a gap of 1.2 eV gave ZnO the wrong strongest line. They grow fast as a gap narrows, so any error in the gap shows in them, and a laser of 2.33 eV that is near the real gap, or above it, gives other strengths, by resonance."]}, "run_times": {"this_property": ["r²SCAN+rVV10 finite-difference Γ-point phonons with their ground state (18 atoms, 40 k-points): 3.0 min on 16 vCPUs (AMD EPYC).", "r²SCAN DFPT permittivity and Born charges with their ground state (18 atoms, 40 k-points, further k-points of its own for the field's response): 28 s on 16 vCPUs (AMD EPYC).", "r²SCAN DFPT Raman tensors and χ⁽²⁾ with their ground state (18 atoms, 24 k-points, 162-point k-mesh for the density and further k-points of its own for the field's response): 4.4 min on 16 vCPUs (AMD EPYC).", "Together these used 2.1 vCPU-hours."]}}